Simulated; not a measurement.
{"formula": "Ca3BiAs", "space_group": "Pmmn", "property": "effective masses", "method": {"name": "r²SCAN+rVV10 without spin–orbit coupling or phonons, as the bare bands' conductivity masses, averaged over each edge's carriers at 300 K", "program": "The DFT code and BoltzTraP2 26.3.1", "known_error": "Without spin–orbit coupling, masses in compounds of Tl, Pb, Bi, Po or At can be far off, and in our tests on two lead chalcogenides were about four times the measured ones or more."}, "notes": ["A carrier's mass is the harmonic mean over directions.", "The distance to the next band is the least at one k-point, among the states within 0.1 eV of the edge.", "Spin–orbit coupling on its heavy atoms can change the masses markedly.", "The remaining notes are on the crystal's structure and ground state.", "Without spin–orbit coupling, the gap in r²SCAN+rVV10 of a compound of Pb, Bi or Po can be far wider than the real one, as it is in PbTe and Bi₂Te₃.", "With spin–orbit coupling a gap in r²SCAN+rVV10 is usually too narrow, so it needn't be nearer the real one than the gap without."], "values": {"electron_mass_mₑ": 0.53, "electron_masses_by_direction_mₑ": {"along a": 0.37, "along c": 0.48, "along b": 1.1}, "electron_density_of_states_mass_mₑ": 0.61, "effective_density_of_conduction_states_at_300_K_per_cm3": 1.2e+19, "conduction_bottom_at": "Γ", "distance_to_the_next_conduction_band_eV": 0.0, "hole_mass_mₑ": 0.54, "hole_masses_by_direction_mₑ": {"along b": 0.21, "along a": 2.0, "along c": 2.7}, "hole_density_of_states_mass_mₑ": 0.91, "effective_density_of_valence_states_at_300_K_per_cm3": 2.2e+19, "valence_top_at": "Γ", "distance_to_the_next_valence_band_eV": 0.15}, "structure": {"origin_choice": 2, "cell": {"a": 4.583, "b": 7.231, "c": 9.14}, "sites": [["Ca", "2a", 0.25, 0.25, 0.0728], ["Ca", "4e", 0.25, 0.0098, 0.6611], ["Bi", "2b", 0.25, 0.75, 0.1514], ["As", "2a", 0.25, 0.25, 0.3951]], "relaxed_in": "r²SCAN+rVV10", "starting_structure": "a calculated one from the Alexandria database"}, "ground_state": {"method": "r²SCAN+rVV10", "program": "dft", "energy_above_hull_meV_per_atom": 0, "magnetic_order": "none"}, "run_times": {"this_property": ["r²SCAN+rVV10 single point with band energies, 6 runs (10 atoms, 90 k-points): from 10 s (bands at 45 k-points) to 18 s (bands at 320 k-points) on 16 vCPUs (AMD EPYC), summing to 85 s.", "BoltzTraP2, band interpolation and Boltzmann transport (10 atoms, 6 bands, 713 irreducible k-points): 18 s on 4 vCPUs (Intel Xeon).", "Together these used 24 vCPU-minutes."]}}